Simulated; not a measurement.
{"formula": "Ti4AsN3", "space_group": "P6_3/mmc", "property": "optical response and colour of a metal", "method": {"name": "r²SCAN", "program": "dft", "known_error": "In our tests on 21 metals, its reflectance near 633 nm missed the measured one by 4 percentage points in the median, but by 19 to 28 in copper, TiN and AuAl₂, and in an earlier test by 38 in VN."}, "notes": ["The spectrum is that of independent particles, without local fields or spin–orbit coupling. The free electrons' damping isn't calculated, but taken as 0.1 eV. The transitions between bands are smeared by 0.1 eV, and their lifetimes, which would smooth peaks and dips, are left out.", "A reflectance is a flat surface's at normal incidence, and the colour is that of its mirror reflection in daylight. They and ε are means over polarisations. The film is free-standing and has that mean ε, and the sunlight is AM1.5G. The sphere is far smaller than the wavelength, and a value for a range is a mean over photon energy.", "The lowest plasmon is taken as the first energy at which ε₁ rises through zero with an ε₂ under 2, or under 5 if that zero is sharp. The strongest peak of energy loss can lie far higher. Over 8 eV ε₁ often grazes zero, so the plasmon can be many eV wide, and another zero could have counted. Its energy hasn't been tested against measurement."], "values": {"unscreened_plasma_energy_of_free_electrons_eV": 2.8, "polarisation_of_plasmon_and_onset": "none, as they are those of the mean ε", "lowest_plasmon_eV": 16.13, "interband_onset_eV": null, "reflectance_percent": {"450 nm": 54, "550 nm": 66, "633 nm": 69, "650 nm": 70}, "permittivity_at_633_nm": {"ε1": -14, "ε2": 19}, "interband_ε2": {"0.5 eV": 89, "0.75 eV": 63, "1 eV": 68, "1.25 eV": 48, "1.5 eV": 39, "2 eV": 18, "3 eV": 7.2, "5 eV": 8.7}, "plasmonic_quality_−ε1/ε2_at_633_nm": 0.72, "colour_CIELAB": {"L*": 85, "a*": -1, "b*": 10, "C*": 10}, "sunlight_absorbed_by_an_opaque_piece_percent": 34, "daylight_through_a_10_nm_film_percent": 28, "width_of_hyperbolic_range_eV": 0.0, "absorption_of_a_small_sphere_in_water_um2_per_um3": {"400 to 700 nm": 23, "700 to 1350 nm": 3.2}, "mean_interband_ε2_from_800_to_2500_nm": 59}, "structure": {"cell": {"a": 3.075, "c": 21.598}, "sites": [["Ti", "4e", 0, 0, 0.1632], ["Ti", "4f", "1/3", "2/3", 0.0574], ["As", "2c", "1/3", "2/3", 0.25], ["N", "2a", 0, 0, 0], ["N", "4f", "1/3", "2/3", 0.6112]], "relaxed_in": "r²SCAN", "starting_structure": "a calculated one from the Open Quantum Materials Database"}, "ground_state": {"method": "r²SCAN", "program": "dft", "energy_above_hull_meV_per_atom": 69, "magnetic_order": "none"}, "notes_on_the_results": {"notes": ["The free electrons' plasma energy is 2.80 eV (2.8 across c and 2.9 along c). The mean ε₁ first rises through zero at 0.65 eV, but with an ε₂ of 73 that is too damped to count as a plasmon. The lowest zero that is sharp, or has little loss, is the plasmon at 16.13 eV.", "Up to 8 eV, the mean ε₂ of the transitions between bands has a local peak of 9.0 at 7.3 eV. It is already over 1 at 0.3 eV, the lowest energy that is looked at, so no onset is given. A clear window, in which it stays under 1 just above the plasmon, is looked for only where the plasmon lies under 5 eV.", "At 633 nm, depending on the polarisation, it reflects 67% across c and 73% along c, a contrast of 5 points by the unrounded values.", "Between 0.5 and 5 eV, a small sphere of it in water absorbs with its most prominent peak at 3.31 eV, where its cross-section for each volume is 57 μm² per μm³ and ε is −1.0 + 4.6i for the polarisation that absorbs most. The sphere's plasmon needs ε₁ near −3.5 and a small ε₂.", "From 0.65 eV to 0.93 eV, ε₁ is negative for one polarisation and positive for another, and that is the widest of several such stretches. But to count as hyperbolic it has to be larger in size than ε₂ in both, and no such range is 0.05 eV wide. Within that stretch it comes nearest at 0.80 eV, where ε is 15 + 65i across c and −6.9 + 63i along c."]}, "run_times": {"this_property": ["r²SCAN single point with independent-particle optics (16 atoms, 392 k-points, 179 bands, k·p interpolation between the k-points): 1.9 min on 4 vCPUs (AMD EPYC)."]}}